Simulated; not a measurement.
{"formula": "In(NO3)3", "space_group": "Cc", "property": "point defect", "of": {"defect": "F on O's site", "site": ["O", "4a", 0.0424, 0.3321, 0.8116]}, "method": {"name": "DD-RSH-CAM supercell at one k-point, with the atoms held where r²SCAN left them after a search in PBEsol, and corrected for its size", "program": "VASP 6.6.1, with our DFT code for the band gap and the permittivities, and pydefect 0.10.1 for the correction", "known_error": "Seventeen donors' levels were 0.19 eV from measured ones on average, but the six deeper than 0.1 eV were 0.4 off and the worst 1.7."}, "notes": ["Only the nearest neighbours are listed, so longer bonds may be left out.", "In our tests on nine oxides of Zn, Cd or main-group metals, DD-RSH-CAM's gap was always wider than the measured one, by 0.7 eV on average. So this gap may be too wide, and levels may lie nearer one edge or both than is given.", "The remaining notes are on the crystal's structure and ground state.", "The gap in r²SCAN is typically 20 to 30% too narrow, by our tests."], "caution": "Some of these results are doubtful; see the notes after them.", "structure": {"cell": {"a": 13.713, "b": 7.641, "c": 8.842, "beta": 122.23}, "sites": [["In", "4a", 0, 0.2292, 0], ["N", "4a", 0.0294, 0.4918, 0.7616], ["N", "4a", 0.2309, 0.162, 0.1845], ["N", "4a", 0.4321, 0.4388, 0.6996], ["O", "4a", 0.0424, 0.3321, 0.8116], ["O", "4a", 0.0559, 0.3864, 0.3635], ["O", "4a", 0.1615, 0.0593, 0.0649], ["O", "4a", 0.1908, 0.2958, 0.2156], ["O", "4a", 0.3361, 0.1312, 0.2678], ["O", "4a", 0.3648, 0.3312, 0.5858], ["O", "4a", 0.4074, 0.5103, 0.8023], ["O", "4a", 0.4879, 0.0118, 0.5952], ["O", "4a", 0.5246, 0.4723, 0.7075]], "relaxed_in": "r²SCAN", "starting_structure": "a calculated one from the Alexandria database"}, "values": {"host_band_gap_eV": 9.11, "stable_charges": [1, 0, -1], "transition_levels": [{"charges": "+1/0", "above_valence_band_eV": 3.8, "below_conduction_band_eV": 5.31}, {"charges": "0/-1", "above_valence_band_eV": 5.1, "below_conduction_band_eV": 4.01}]}, "ground_state": {"method": "r²SCAN", "program": "our DFT code", "energy_above_hull_meV_per_atom": 0, "magnetic_order": "none"}, "notes_on_the_results": {"notes": ["Charges from +1 to −1 were calculated, in a supercell of 104 atoms whose images lie 11.7 Å apart. There, at one mean-value k-point, away from Γ, VASP relaxed twelve defect structures with PBEsol, and then, with r²SCAN, the best at each charge that the defect held. A relaxation stops, often at its first step in the second functional, once it is predicted to gain under 4 meV more in the first or 8 meV in the second, and that gain is counted. One that runs out of steps may have up to 50 meV left. The size correction (after Kumagai and Oba) uses a static permittivity of 4.3 to 5.6 by axis. Of three sites it is on the one that is lowest at a charge of +1, by 0.26 and 0.47 eV in PBEsol. Its other charges were started only there, and on another site its levels may differ. Of the nine sites that O has, only three were calculated.", "VASP then ran DD-RSH-CAM on three of the defect's structures and on the perfect cell, with the atoms held. Those are the states that were stable in r²SCAN or might become so, and the hybrid hasn't tested any other charge. The valence-band top is the perfect cell's highest level, moved by r²SCAN's step from its k-point to the true top, and the gap of 9.1 eV is DD-RSH-CAM's by our DFT code. DD-RSH-CAM's share of exact exchange falls from 100% at short range to 43% at long range, which is the inverse of the crystal's electronic permittivity, and is half way between at 0.4 Å.", "As the Fermi level rises through the gap, the defect's charge goes from +1 to 0, then −1. (+1/0) lies 3.80 eV above the valence-band top and 5.31 eV below the conduction-band bottom. (0/−1) lies 5.10 eV above the valence-band top and 4.01 eV below the conduction-band bottom.", "Counting from the valence-band top, the study from r²SCAN's energies, in HSE06's gap of 5.3 eV, has (+1/0) at 1.91 eV; (0/−1) at 2.76 eV. That puts (+1/0) 3.39 eV and (0/−1) 2.54 eV below HSE06's conduction-band bottom.", "At a charge of +1, it has 1 N at 1.76 Å and 1 In at 2.13 Å, where O had 1 N at 1.28 Å and 1 In at 2.18 Å, and lies 0.5 Å off the site, and one N atom has moved 1.0 Å off its site. At a charge of 0, with one unpaired electron and 78% of the atoms' spin on one N and one O, it has 1 In at 1.99 Å and 1 N at 2.21 Å, where O had 1 N at 1.28 Å and 1 In at 2.18 Å, and lies 0.5 Å off the site, and 2 O atoms have moved 0.6 to 0.8 Å off their sites. At a charge of −1, it has 1 In at 1.97 Å, where O had 1 N at 1.28 Å (of which 1 N is now 2.50 Å away), and lies 0.5 Å off the site, and 2 O atoms have moved 0.7 to 0.9 Å off their sites.", "At a charge of 0, DD-RSH-CAM leaves a force of 2.6 eV/Å, net of any in the perfect cell, on an atom, so that state might gain up to some tenths of an eV by relaxing.", "The remaining notes are on the crystal's structure and ground state.", "The crystal's relaxation moved far from the starting structure."]}, "run_times": {"this_property": ["Our DFT code, r²SCAN DFPT permittivity and Born charges with their ground state (26 atoms, 3×3×3 k-mesh, further k-points of its own for the field's response): 27 s on 16 vCPUs (Intel Xeon).", "Our DFT code, RPA@r²SCAN dielectric matrix at one q-point with its ground state (26 atoms, 1 k-point, 1,635 empty bands, 150 eV screening cutoff): 25 s on 16 vCPUs (AMD EPYC).", "Our DFT code, DD-RSH-CAM single point (26 atoms, 16 k-points): 2.2 min on 16 vCPUs (Intel Xeon).", "Our DFT code, DD-RSH-CAM's screened stand-in single point with band energies (26 atoms, 16 k-points, bands at 1 k-point): 2.1 min on 16 vCPUs (Intel Xeon).", "Our DFT code, r²SCAN single point (26 atoms, 3×3×3 k-mesh): 17 s on 4 vCPUs (AMD EPYC).", "Our DFT code, HSE06 single point with band energies (26 atoms, 16 k-points, bands at 1 k-point): 93 s on 16 vCPUs (AMD EPYC).", "Our DFT code, r²SCAN single point with band energies (26 atoms, 60 k-points, bands at 4 k-points): 12 s on 16 vCPUs (AMD EPYC).", "Our DFT code, r²SCAN DFPT Γ-point phonons, permittivity and Born charges with their ground state (26 atoms, 3×3×3 k-mesh, further k-points of its own for the field's response): 82 s on 16 vCPUs (AMD EPYC).", "pydefect, finite-size charge corrections, 13 runs: 2 to 3 s each on 4 vCPUs, summing to 32 s.", "Its runs, timed or not, include those on the perfect crystal, and the semilocal search for the defect's structures."]}}